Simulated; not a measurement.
{"formula": "Pb2VO2F5", "space_group": "P-1", "property": "elastic stiffness", "method": {"name": "r²SCAN, from the stresses under strains of about 1% with the atoms relaxed, at 0 K", "program": "dft", "known_error": "In our tests of r²SCAN on semiconductors and insulators without moments, the bulk modulus was typically 6% from the measured one (167 crystals), and the shear modulus 4%, mostly too high (57)."}, "notes": ["The constants are the independent ones, in Voigt's notation, with x along a and y in the plane of a and b.", "The first three moduli are a polycrystal's, as Hill's means of Reuss's and Voigt's bounds, and they give the sound speeds and the Debye temperature. The hydrostatic bulk modulus is a single crystal's, in the limit of zero pressure. The minimum conductivity is Cahill's estimate of what vibrations alone would carry in the same solid fully disordered, at high temperature, and isn't the crystal's.", "An elastically stable crystal can still have unstable vibrations.", "The values leave out spin–orbit coupling.", "The remaining notes are on the crystal's structure and ground state.", "In our tests on thirteen oxides of pentavalent V, the gap in r²SCAN was from 13% narrower than the measured one to 30% wider, and more often wider."], "caution": "Some of these results are doubtful; see the notes after them.", "values": {"bulk_modulus_GPa": 56.1, "shear_modulus_GPa": 18.1, "young_modulus_GPa": 49.1, "poisson_ratio": 0.35, "elastically_stable": true, "elastic_constants_GPa": {"C11": 70.6, "C12": 40.5, "C13": 55.9, "C22": 95.6, "C23": 36.9, "C33": 89.7, "C44": 18.3, "C55": 33.6, "C66": 20.6, "C14": -4.2, "C15": -8.4, "C16": -9.1, "C24": 5.9, "C25": -6.1, "C26": -2.2, "C34": 8.0, "C35": 0.3, "C36": -5.7, "C45": -0.7, "C46": -6.1, "C56": -2.6}, "density_g_per_cm3": 6.81, "hydrostatic_bulk_modulus_GPa": 54.2, "bulk_modulus_bounds_GPa": [54.2, 58.1], "shear_modulus_bounds_GPa": [13.6, 22.7], "universal_anisotropy_index": 3.4, "bulk_over_shear_modulus": 3.09, "young_moduli_along_x_y_z_GPa": [20.0, 66.1, 33.7], "linear_compressibilities_along_x_y_z_per_TPa": [10.6, 5.25, 2.61], "longitudinal_sound_speed_km_per_s": 3.43, "transverse_sound_speed_km_per_s": 1.63, "mean_sound_speed_km_per_s": 1.84, "debye_temperature_K": 224, "minimum_lattice_thermal_conductivity_W_per_m_K": 0.63}, "structure": {"cell": {"a": 5.738, "b": 7.319, "c": 8.232, "alpha": 100.53, "beta": 109.45, "gamma": 109.98}, "sites": [["Pb", "2i", 0.0133, 0.241, 0.3899], ["Pb", "2i", 0.2976, 0.7892, 0.2382], ["V", "2i", 0.3907, 0.3091, 0.0929], ["O", "2i", 0.0855, 0.2336, 0.0904], ["O", "2i", 0.4697, 0.8236, 0.8021], ["F", "2i", 0.1405, 0.5981, 0.4105], ["F", "2i", 0.2678, 0.015, 0.4959], ["F", "2i", 0.2715, 0.149, 0.851], ["F", "2i", 0.2863, 0.5225, 0.9563], ["F", "2i", 0.452, 0.4489, 0.703]], "relaxed_in": "r²SCAN", "starting_structure": "a measured one from the Crystallography Open Database"}, "ground_state": {"method": "r²SCAN", "program": "dft", "energy_above_hull_meV_per_atom": 0, "magnetic_order": "none"}, "notes_on_the_results": {"notes": ["The crystal is so anisotropic that its polycrystal's shear modulus, and what follows from that, is only a rough guide."]}, "run_times": {"this_property": ["r²SCAN relaxation in a fixed cell for the elastic constants, 13 runs (20 atoms, 72 k-points): from 13 s (1 step) to 30 s (7 steps) on 16 vCPUs (AMD EPYC), summing to 5.7 min."]}}